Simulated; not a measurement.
{"material": "amorphous SiO₂/largely crystalline HfO₂ with an oxide layer of Ga, at 10.9×10¹⁴ cations/cm²", "family": "thinner and thicker dipole layers between amorphous silica and largely crystalline hafnia", "design": {"dopant": "Ga", "codopant": null, "share": 50, "cations": 12}, "added_cations_1e14_per_cm2": {"Ga": 10.88}, "method": "Learned potentials made this structure. NEP89 quenched the two films, and PET-MAD relaxed them, and then, with every mass set to 25 u, melted the middle of the stack at 5000 K, held it at 3200 K for 4.5 ps, cooled it to 1400 K in 9 ps and then to 100 K, and relaxed it. r²SCAN at 500 eV (PAW, Γ point, dipole correction) then relaxed it for up to 12 steps, towards 0.12 eV/Å. Atoms tagged 0 stayed where the potentials put them, and those tagged 2 moved as one body. The undoped stacks' and crystalline oxides' values were calculated beforehand in the DFT code, with the same PAW files. A threshold shift is the vacuum step of a blank, which is the same stack with a layer of HfO₂, less this stack's. The blank's layer has as many cations as this one. What HSE06 adds to the blank is taken from a blank with eight. No cell was tested for whether bonds still join the silica to the hafnia.", "check_against_measurements": "At this dose the method failed its check. With La, Al and Y, mean shifts from the blank were 0.37 V off, where predicting no shift gives 0.29, though the three came out in the measured order. From the stack with no layer, which wasn't the check's zero, they were 0.20 V off. The measured values were interpolated or scaled from other doses, and the other elements and quantities are unchecked at this one. No measured shift was compared for Ga.", "limits": "There is no silicon channel, gate metal or fixed charge, and the layer was put at the interface by hand. The potentials have no explicit long-range electrostatics. PET-MAD's energies favour large dipoles more than r²SCAN's do, so it probably exaggerates differences between layers. The slab's free faces can set its gap. The melt's height is fixed by an assumed volume for each oxide, which the added thickness mostly repeats.", "note": "This is one small glass. Its step scatters from glass to glass by 0.6 to 1.2 V, depending on the layer, so only the mean of many is a prediction. A state's shares are as the DFT code divides it among the atoms, and another division would give other shares.", "zero_of_the_shifts": "The blank only adds HfO₂ to HfO₂, which should shift nothing, yet its vacuum step lies 0.41 ± 0.05 V from that of the stack with no layer, for an unknown cause. So the zero of these shifts is unsure by about that much, and those from the blank were mostly more negative than the measured ones.", "threshold_shift_of_all_cells_V": {"mean": 0.132, "standard_error": 0.076, "cells": 128, "mean_from_the_stack_with_no_layer": 0.542}, "r2SCAN": {"vacuum_step_hafnia_less_silica_eV": -1.305, "slab_gap_eV": 3.502, "highest_filled_state_shares": {"O": 0.95, "Si": 0.02, "Hf": 0.02, "Ga": 0.02}, "lowest_empty_state_shares": {"O": 0.55, "Si": 0.04, "Hf": 0.07, "Ga": 0.35}, "threshold_shift_V": -0.499, "largest_force_left_eV_per_angstrom": 0.055, "dopants": {"Ga": {"effective_coordination_number": 4.14, "oxygen_bond_angstrom": 1.876, "share_of_its_oxygens_on_Si": 0.23, "share_of_its_oxygens_on_Hf": 0.74}}, "Si_O_Si_bridges": 43, "oxygens_on_one_Si": 10, "O_O_bonds": 0}, "structure_from_the_learned_potentials": {"cell_angstrom": [10.5, 10.5, 30.0], "elements": "O O Si O O O O Si O O O Si O O O Si O Si Si O O O O O O O Si O Si Si O O O Si O O Si O Si O Si O O O O Si O O Si O Si O O O O Si O O Si O O Si Si O O Si Si O Si Si O O O O Hf O O O O O O O O O Hf Hf O Hf Hf O O Hf O Hf O O O Hf O Hf Hf O O O O O O Hf Hf O O O Hf Hf O O Hf O Hf O O Hf O O O Hf O O O O Hf Hf O Hf O O O Hf O O O O Hf Hf O Ga Ga O Ga Ga O O O O Ga O O O O Ga Ga O Ga O O Ga Ga O O Ga O O O Ga", "tags": "100010011000011001001011001001101010111110011001111100111000010011110011221211122212221211122112112121212221221112121211222212211112221121112121111111111111111111111111111111", "positions_angstrom": [[6.464, 8.474, 10.195], [10.329, 9.98, 5.712], [3.38, 1.358, 6.415], [6.757, 5.049, 8.609], [0.594, 9.598, 10.303], [6.169, 8.656, 5.911], [4.841, 9.188, 8.094], [3.949, 8.703, 12.391], [8.454, 3.596, 18.441], [3.032, 5.545, 5.486], [8.821, 7.913, 5.788], [7.364, 7.682, 6.455], [7.902, 3.769, 6.64], [8.943, 7.439, 10.574], [3.216, 2.083, 14.694], [0.332, 0.782, 6.53], [10.494, 8.426, 7.82], [3.93, 2.185, 9.451], [10.331, 9.633, 8.909], [9.469, 2.91, 8.636], [8.756, 4.524, 10.774], [4.723, 3.605, 9.236], [6.114, 5.114, 11.084], [4.985, 1.284, 10.306], [10.488, 4.592, 6.932], [1.016, 7.548, 5.521], [9.952, 3.76, 9.947], [3.54, 8.05, 6.149], [9.413, 3.357, 7.075], [7.389, 4.238, 11.646], [4.092, 5.884, 16.309], [0.295, 0.471, 8.133], [0.04, 2.682, 10.975], [10.304, 8.426, 6.19], [3.401, 10.081, 13.075], [1.853, 0.997, 6.094], [0.093, 10.046, 11.789], [7.499, 4.482, 13.27], [3.402, 3.065, 13.447], [6.426, 0.464, 12.376], [1.461, 2.137, 11.472], [9.912, 2.078, 6.208], [6.963, 6.157, 6.151], [2.534, 2.159, 10.269], [0.683, 4.717, 9.393], [3.625, 4.202, 6.253], [1.872, 6.428, 7.652], [5.426, 8.47, 13.01], [7.924, 8.306, 9.549], [4.753, 6.578, 9.324], [5.465, 5.091, 9.583], [0.081, 8.577, 12.505], [3.558, 1.579, 8.022], [3.666, 2.724, 5.563], [4.714, 2.567, 12.611], [4.974, 8.254, 9.532], [3.994, 8.776, 10.719], [4.324, 0.111, 5.948], [2.386, 6.914, 6.168], [5.187, 4.408, 6.62], [7.48, 7.823, 8.054], [9.824, 7.201, 11.948], [4.714, 9.126, 6.492], [2.556, 3.998, 7.476], [9.072, 0.066, 12.05], [7.871, 0.36, 13.108], [5.745, 1.735, 11.658], [2.045, 3.152, 12.576], [6.7, 4.818, 6.997], [1.29, 4.928, 7.888], [0.44, 6.037, 12.08], [8.744, 9.679, 9.287], [6.479, 5.705, 24.449], [1.229, 8.459, 22.689], [7.703, 3.04, 15.282], [1.22, 5.731, 22.497], [9.849, 9.561, 20.826], [1.958, 8.185, 17.302], [4.214, 7.222, 19.493], [4.733, 8.461, 22.677], [4.731, 0.486, 22.492], [6.479, 0.455, 24.445], [0.612, 5.342, 17.908], [2.976, 5.706, 24.443], [9.981, 9.579, 22.986], [8.227, 1.742, 24.082], [2.985, 4.6, 20.601], [8.228, 6.991, 24.079], [1.154, 1.063, 20.306], [3.076, 9.558, 20.878], [1.591, 2.715, 18.924], [4.729, 1.744, 24.075], [4.727, 3.209, 22.686], [2.863, 8.613, 19.089], [6.515, 4.732, 20.796], [9.978, 8.143, 24.514], [9.709, 1.579, 20.111], [4.749, 0.235, 20.421], [6.476, 8.146, 24.501], [4.739, 5.655, 20.413], [4.728, 6.996, 24.07], [3.64, 2.478, 17.263], [6.476, 2.896, 24.51], [9.612, 8.759, 17.924], [1.224, 3.206, 22.686], [9.976, 5.702, 24.449], [8.235, 8.456, 22.688], [1.782, 2.196, 16.682], [9.974, 4.326, 22.979], [9.975, 2.894, 24.506], [9.016, 4.596, 15.478], [3.915, 8.472, 15.322], [8.183, 5.036, 19.695], [2.975, 4.327, 22.979], [5.392, 1.654, 19.154], [2.982, 8.145, 24.5], [6.12, 0.296, 17.506], [9.982, 0.453, 24.458], [3.707, 2.876, 19.121], [3.045, 7.392, 12.739], [2.976, 2.895, 24.506], [2.982, 9.578, 22.975], [8.234, 0.48, 22.501], [4.73, 5.731, 22.493], [8.733, 6.966, 19.416], [1.227, 1.742, 24.078], [2.983, 0.454, 24.443], [7.422, 1.749, 16.701], [8.701, 7.188, 15.814], [4.472, 9.82, 18.573], [0.558, 9.798, 16.93], [6.479, 4.327, 22.98], [8.225, 3.202, 22.686], [1.226, 6.993, 24.078], [9.976, 4.644, 20.678], [7.005, 6.039, 18.007], [8.226, 5.73, 22.497], [1.102, 5.263, 19.784], [4.805, 4.536, 18.736], [1.227, 7.288, 19.867], [1.224, 0.484, 22.497], [8.143, 1.727, 13.914], [6.485, 9.578, 22.975], [5.849, 8.693, 14.92], [1.392, 10.175, 18.943], [4.94, 5.359, 14.693], [8.05, 7.635, 17.568], [8.797, 7.076, 13.241], [8.33, 0.207, 20.542], [5.594, 5.202, 17.238], [3.575, 4.712, 13.694], [2.186, 0.274, 16.118], [10.393, 1.27, 17.198], [1.389, 6.351, 15.048], [8.015, 5.908, 14.494], [5.288, 0.135, 15.595], [6.003, 4.124, 15.7], [7.825, 0.398, 18.759], [1.086, 3.596, 15.597], [0.272, 5.099, 16.116], [2.796, 7.222, 15.998], [7.736, 9.577, 14.145], [8.937, 1.842, 18.267], [7.004, 2.702, 11.331], [6.284, 6.607, 14.778], [10.094, 8.18, 19.642], [9.196, 8.461, 14.54], [3.155, 1.624, 20.623], [6.763, 8.902, 16.965], [1.863, 6.185, 13.232], [0.019, 9.443, 15.115], [1.118, 0.717, 12.188], [6.56, 9.941, 20.888], [3.524, 0.172, 14.818]]}, "structure_after_r2SCAN": {"cell_angstrom": [10.5, 10.5, 30.0], "elements": "O O Si O O O O Si O O O Si O O O Si O Si Si O O O O O O O Si O Si Si O O O Si O O Si O Si O Si O O O O Si O O Si O Si O O O O Si O O Si O O Si Si O O Si Si O Si Si O O O O Hf O O O O O O O O O Hf Hf O Hf Hf O O Hf O Hf O O O Hf O Hf Hf O O O O O O Hf Hf O O O Hf Hf O O Hf O Hf O O Hf O O O Hf O O O O Hf Hf O Hf O O O Hf O O O O Hf Hf O Ga Ga O Ga Ga O O O O Ga O O O O Ga Ga O Ga O O Ga Ga O O Ga O O O Ga", "tags": "100010011000011001001011001001101010111110011001111100111000010011110011221211122212221211122112112121212221221112121211222212211112221121112121111111111111111111111111111111", "positions_angstrom": [[6.485, 8.43, 10.181], [10.329, 9.98, 5.712], [3.38, 1.358, 6.415], [6.757, 5.049, 8.609], [0.676, 9.569, 10.249], [6.169, 8.656, 5.911], [4.841, 9.188, 8.094], [4.013, 8.587, 12.297], [8.679, 3.493, 18.176], [3.032, 5.545, 5.486], [8.821, 7.913, 5.788], [7.364, 7.682, 6.455], [7.902, 3.769, 6.64], [9.02, 7.399, 10.478], [3.319, 1.956, 14.548], [0.332, 0.782, 6.53], [10.494, 8.426, 7.82], [3.958, 2.17, 9.438], [10.331, 9.633, 8.909], [9.469, 2.91, 8.636], [8.792, 4.532, 10.74], [4.723, 3.605, 9.236], [6.13, 5.087, 11.07], [5.04, 1.23, 10.206], [10.488, 4.592, 6.932], [1.016, 7.548, 5.521], [9.981, 3.743, 9.937], [3.54, 8.05, 6.149], [9.413, 3.357, 7.075], [7.418, 4.193, 11.568], [4.22, 5.769, 16.127], [0.295, 0.471, 8.133], [0.062, 2.655, 10.96], [10.304, 8.426, 6.19], [3.434, 9.944, 12.974], [1.853, 0.997, 6.094], [0.201, 9.976, 11.748], [7.551, 4.385, 13.188], [3.488, 2.979, 13.339], [6.527, 0.402, 12.244], [1.484, 2.104, 11.445], [9.912, 2.078, 6.208], [6.963, 6.157, 6.151], [2.566, 2.126, 10.255], [0.71, 4.697, 9.392], [3.625, 4.202, 6.253], [1.872, 6.428, 7.652], [5.515, 8.386, 12.865], [7.95, 8.289, 9.538], [4.762, 6.555, 9.285], [5.466, 5.08, 9.576], [0.195, 8.482, 12.41], [3.558, 1.579, 8.022], [3.666, 2.724, 5.563], [4.787, 2.488, 12.486], [5.002, 8.224, 9.491], [3.989, 8.719, 10.645], [4.324, 0.111, 5.948], [2.386, 6.914, 6.168], [5.187, 4.408, 6.62], [7.48, 7.823, 8.054], [9.933, 7.118, 11.824], [4.714, 9.126, 6.492], [2.556, 3.998, 7.476], [9.17, -0.03, 11.946], [7.965, 0.278, 12.984], [5.83, 1.67, 11.54], [2.094, 3.131, 12.526], [6.7, 4.818, 6.997], [1.29, 4.928, 7.888], [0.549, 5.955, 11.923], [8.75, 9.679, 9.299], [6.724, 5.488, 24.176], [1.474, 8.242, 22.415], [7.85, 2.973, 15.124], [1.465, 5.514, 22.224], [10.081, 9.385, 20.571], [2.062, 8.041, 17.074], [4.37, 6.993, 19.158], [4.977, 8.244, 22.403], [4.976, 0.268, 22.218], [6.724, 0.238, 24.171], [0.828, 5.193, 17.719], [3.221, 5.489, 24.169], [10.226, 9.362, 22.712], [8.472, 1.524, 23.808], [3.241, 4.412, 20.381], [8.472, 6.773, 23.805], [1.358, 0.917, 20.078], [3.338, 9.304, 20.621], [1.807, 2.59, 18.728], [4.974, 1.526, 23.802], [4.972, 2.992, 22.413], [3.065, 8.444, 18.817], [6.739, 4.533, 20.541], [10.223, 7.926, 24.24], [9.912, 1.424, 19.888], [4.968, 0.021, 20.163], [6.721, 7.929, 24.227], [4.975, 5.491, 20.145], [4.973, 6.778, 23.797], [3.843, 2.29, 17.058], [6.721, 2.679, 24.236], [9.773, 8.636, 17.732], [1.469, 2.989, 22.412], [10.22, 5.484, 24.176], [8.479, 8.238, 22.415], [1.961, 2.082, 16.495], [10.219, 4.108, 22.705], [10.22, 2.677, 24.233], [9.194, 4.498, 15.297], [4.062, 8.38, 15.204], [8.416, 4.888, 19.486], [3.22, 4.11, 22.705], [5.614, 1.471, 18.941], [3.227, 7.928, 24.226], [6.303, 0.193, 17.278], [10.227, 0.236, 24.184], [3.934, 2.69, 18.907], [3.187, 7.228, 12.659], [3.221, 2.678, 24.232], [3.226, 9.361, 22.701], [8.479, 0.263, 22.227], [4.974, 5.513, 22.22], [8.959, 6.803, 19.217], [1.472, 1.525, 23.804], [3.228, 0.237, 24.169], [7.57, 1.652, 16.496], [8.848, 7.086, 15.653], [4.658, 9.655, 18.309], [0.704, 9.683, 16.731], [6.723, 4.11, 22.707], [8.47, 2.985, 22.412], [1.47, 6.775, 23.804], [10.21, 4.455, 20.439], [7.152, 5.952, 17.852], [8.471, 5.513, 22.223], [1.351, 5.078, 19.582], [5.028, 4.338, 18.506], [1.454, 7.11, 19.64], [1.469, 0.266, 22.223], [8.256, 1.65, 13.76], [6.73, 9.361, 22.702], [5.984, 8.578, 14.762], [1.593, 10.022, 18.738], [5.092, 5.252, 14.519], [8.209, 7.525, 17.404], [8.902, 6.97, 13.099], [8.553, 0.011, 20.275], [5.743, 5.144, 17.05], [3.699, 4.614, 13.566], [2.343, 0.141, 15.975], [10.58, 1.157, 17.009], [1.506, 6.222, 14.865], [8.155, 5.815, 14.372], [5.447, 0.038, 15.387], [6.144, 4.032, 15.543], [8.029, 0.278, 18.518], [1.261, 3.477, 15.402], [0.441, 4.968, 15.94], [2.926, 7.097, 15.78], [7.842, 9.483, 13.997], [9.135, 1.728, 18.074], [7.059, 2.666, 11.193], [6.419, 6.513, 14.631], [10.338, 7.999, 19.395], [9.311, 8.372, 14.387], [3.374, 1.4, 20.378], [6.942, 8.794, 16.765], [1.98, 6.012, 13.066], [0.106, 9.41, 14.923], [1.182, 0.68, 12.164], [6.791, 9.72, 20.612], [3.666, 0.045, 14.685]]}, "run_times": ["melt and quench of 2 cells with the learned potential PET-MAD, 64 runs (174 atoms): 2,351 to 6,699 s each on 4 vCPUs (AMD EPYC, Intel Xeon).", "r²SCAN relaxation, 128 runs (174 atoms): 99 to 1,350 s each on 16 vCPUs (AMD EPYC, Intel Xeon).", "HSE06 single point, 4 runs (174 atoms): 418 to 975 s each on 16 vCPUs (AMD EPYC, Intel Xeon)."]}